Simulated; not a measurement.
{"formula": "Mg(ClO4)2·2H2O", "space_group": "C2/m", "property": "band gap under pressure", "method": {"name": "r²SCAN+rVV10, from cells of slightly less and more volume with the shape and atoms relaxed, at 0 K", "program": "dft", "known_error": "In our tests of r²SCAN on nine mostly stiff crystals without moments, the gap's dE/d ln V was on average 1.0 eV from the measured one and its dE/dP 7 meV per GPa, though a soft crystal's error per GPa can be many times that."}, "notes": ["Its molecules, chains or layers are only weakly bound to one another, so the modulus, and any slope per GPa, is rough.", "The remaining notes are on the crystal's structure and ground state.", "The gap in r²SCAN+rVV10 is typically 20 to 30% too narrow, by our tests."], "caution": "Some of these results are doubtful; see the notes after them.", "values": {"gap_slope_with_pressure_meV_per_GPa": 89.7, "gap_slope_with_log_volume_eV": -1.64, "least_direct_gap_slope_with_log_volume_eV": -2.29, "hydrostatic_bulk_modulus_GPa": 18.3}, "structure": {"cell": {"a": 13.952, "b": 5.232, "c": 5.235, "beta": 108.26}, "sites": [["Mg", "2a", 0, 0, 0], ["H", "8j", 0.1539, 0.1484, 0.8249], ["Cl", "4i", 0.3754, 0, 0.6743], ["O", "4i", 0.1207, 0, 0.8675], ["O", "4i", 0.3243, 0, 0.8736], ["O", "4i", 0.3062, 0, 0.4061], ["O", "8j", 0.0598, 0.2756, 0.2922]], "relaxed_in": "r²SCAN+rVV10", "starting_structure": "a measured one from the Crystallography Open Database"}, "ground_state": {"method": "r²SCAN+rVV10", "program": "dft", "energy_above_hull_meV_per_atom": 47, "band_gap_eV": 6.45, "magnetic_order": "none"}, "notes_on_the_results": {"notes": ["With 2% less and more volume (steps of 0.02 in ln V), and the shape and atoms relaxed, the pressure changes by +0.41 and −0.32 GPa, which is a bulk modulus of 18.3 GPa. Each 1% of volume changes a by 0.33%, b by −0.03% and c by 0.49%, and the angles too.", "The r²SCAN+rVV10 gap changes by +37 meV when squeezed and by −28 meV when stretched, so dE/d ln V is −1.64 eV and dE/dP is 89.7 meV per GPa.", "The least direct gap changes by +47 meV when squeezed and by −45 meV when stretched, so its dE/d ln V is −2.29 eV and its dE/dP is 125.4 meV per GPa.", "A small strain leads to a lower energy, so the structure may be unstable, and these results are for it with its symmetry kept.", "The remaining notes are on the crystal's structure and ground state.", "Its volume ends 6% smaller than in the measured structure from which it began. The calculation leaves out thermal and zero-point expansion."]}, "run_times": {"this_property": ["r²SCAN+rVV10 relaxation in a fixed cell, 9 runs (17 atoms, 200 k-points): from 8 s (1 step) to 28 s (9 steps) on 16 vCPUs (AMD EPYC), summing to 2.6 min.", "r²SCAN+rVV10 single point with band energies, 3 runs (17 atoms, 60 k-points): from 8 s (bands at 63 k-points) to 8 s (bands at 66 k-points) on 16 vCPUs (AMD EPYC), summing to 24 s.", "Together these used 48 vCPU-minutes."]}}